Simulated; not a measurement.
{"series": "ring-C6* → chain-C6* (ring-C6 is a ring of bare carbon atoms, C6) (chain-C6 is a chain of bare carbon atoms, C6), on the clean faces of conductors", "what_changes": "the face", "about": "These values are gathered from the members' own records, and the series may have further members that aren't given here. A pair of members is compared in the methods that have both. The methods disagree on it if two put it in opposite orders, each by more than any stated margin, and it's otherwise too close to tell if one is within that margin. Signs are counted likewise. A percentage is null where the mean size is within the margin. Agreement between methods doesn't show that they're right.", "quantities": [{"quantity": "the reaction's energy, in eV", "methods_and_checks": ["Plane-wave PAW DFT. rev-vdW-DF2 made the structures and vibrations, from starts that learned potentials proposed, and r²SCAN+rVV10, optB88-vdW and RPBE are single points on those structures. optB88-vdW is close kin to rev-vdW-DF2, so their agreement shows little, and RPBE has no dispersion, so it binds large fragments too weakly. A star marks what is adsorbed. Each fragment is alone in its cell on a clean face, where a film that grows is crowded and rough. Energies are electronic, with no zero-point energy unless they say so. Against 9 binding energies of H, O and small molecules on Ru, Rh and Ir, derived from measurements, the mean absolute error was 0.33 eV (29% of the mean size) in rev-vdW-DF2, 0.49 (43%) in r²SCAN+rVV10, 0.33 (29%) in optB88-vdW and 0.29 (25%) in RPBE. In rev-vdW-DF2, all of them were too strong. RPBE's error is mostly that of NH₃ and two alkanes, which it binds too weakly or not at all. In rev-vdW-DF2, 7 differences between them of over 0.2 eV (0.61 on average) were 25% off, and 100% had the right sign. So rev-vdW-DF2 missed our pass mark (0.2 eV and 25%, with differences under 50% off and 85% right in sign). Trends between faces are barely tested. No measured case had a halogen, a precursor or a large ligand, or was on Mo or a compound. No measured case had B, Si, P, a bare cluster or a C–C scission, and the error in an energy of formation grows with each atom."], "members": [{"member": "Al₃Sc(111)", "rev-vdW-DF2": 0.76, "r²SCAN+rVV10": 0.68, "optB88-vdW": 0.72, "RPBE": 0.48}, {"member": "Al₃Ta(110)", "rev-vdW-DF2": -0.74, "r²SCAN+rVV10": -1.06, "optB88-vdW": -0.63, "RPBE": -1.21}, {"member": "Al₃Ti(110)", "note": "ring-C6* moves an atom of the slab by 0.84 Å, so it doesn't simply lie on the face as that was cut.", "rev-vdW-DF2": -0.43, "r²SCAN+rVV10": -0.83, "optB88-vdW": -0.38, "RPBE": -0.77}, {"member": "C54-TiSi₂(111)", "note": "ring-C6* moves an atom of the slab by 1.5 Å, so it doesn't simply lie on the face as that was cut. chain-C6* moves an atom of the slab by 0.92 Å, so it doesn't simply lie on the face as that was cut.", "rev-vdW-DF2": -0.86, "r²SCAN+rVV10": -0.92, "optB88-vdW": -0.8, "RPBE": -0.87}, {"member": "CoAl(110)", "rev-vdW-DF2": -1.61, "r²SCAN+rVV10": -1.48, "optB88-vdW": -1.83, "RPBE": -1.95}, {"member": "CoSi(100)", "note": "ring-C6* moves an atom of the slab by 0.78 Å, so it doesn't simply lie on the face as that was cut.", "rev-vdW-DF2": -1.02, "r²SCAN+rVV10": -0.99, "optB88-vdW": -1.19, "RPBE": -1.55}, {"member": "CoSi₂(111)", "note": "chain-C6* moves an atom of the slab by 0.99 Å, so it doesn't simply lie on the face as that was cut.", "rev-vdW-DF2": -1.66, "r²SCAN+rVV10": -1.57, "optB88-vdW": -1.71, "RPBE": -1.55}, {"member": "CsCl-type RuSi(110)", "note": "ring-C6* moves an atom of the slab by 1.37 Å, so it doesn't simply lie on the face as that was cut.", "rev-vdW-DF2": 0.13, "r²SCAN+rVV10": 0.19, "optB88-vdW": 0.3, "RPBE": -0.13}, {"member": "Ir(111)", "rev-vdW-DF2": 0.16, "r²SCAN+rVV10": 0.26, "optB88-vdW": -0.12, "RPBE": -0.14}, {"member": "Ir(211)", "rev-vdW-DF2": -1.35, "r²SCAN+rVV10": -1.55, "optB88-vdW": -1.16, "RPBE": -1.23}, {"member": "IrAl(110)", "rev-vdW-DF2": -0.82, "r²SCAN+rVV10": -1.05, "optB88-vdW": -0.86, "RPBE": -1.1}, {"member": "IrSi(011)", "rev-vdW-DF2": 0.02, "r²SCAN+rVV10": 0.01, "optB88-vdW": -0.38, "RPBE": -0.59}, {"member": "MnP-type RhSi(011)", "rev-vdW-DF2": -0.59, "r²SCAN+rVV10": -0.94, "optB88-vdW": -0.79, "RPBE": -1.15}, {"member": "Mo(110)", "rev-vdW-DF2": -1.12, "r²SCAN+rVV10": -1.27, "optB88-vdW": -1.2, "RPBE": -1.17}, {"member": "Mo(321)", "rev-vdW-DF2": -1.59, "r²SCAN+rVV10": -1.69, "optB88-vdW": -1.59, "RPBE": -1.52}, {"member": "Mo₃Si(110)", "rev-vdW-DF2": -0.98, "r²SCAN+rVV10": -1.03, "optB88-vdW": -0.88, "RPBE": -0.7}, {"member": "NbSi₂(10-12)", "note": "ring-C6* moves an atom of the slab by 1.19 Å, so it doesn't simply lie on the face as that was cut.", "rev-vdW-DF2": -0.93, "r²SCAN+rVV10": -0.96, "optB88-vdW": -0.99, "RPBE": -0.87}, {"member": "NiAl(110)", "rev-vdW-DF2": -1.2, "r²SCAN+rVV10": -1.35, "optB88-vdW": -1.19, "RPBE": -1.62}, {"member": "NiSi(111)", "note": "ring-C6* moves an atom of the slab by 1.54 Å, so it doesn't simply lie on the face as that was cut. chain-C6* moves an atom of the slab by 1.08 Å, so it doesn't simply lie on the face as that was cut.", "rev-vdW-DF2": 0.82, "r²SCAN+rVV10": 0.64, "optB88-vdW": 0.7, "RPBE": 1.12}, {"member": "NiSi₂(111)", "note": "ring-C6* moves an atom of the slab by 1.34 Å, so it doesn't simply lie on the face as that was cut. chain-C6* moves an atom of the slab by 1.27 Å, so it doesn't simply lie on the face as that was cut.", "rev-vdW-DF2": -1.74, "r²SCAN+rVV10": -1.69, "optB88-vdW": -1.87, "RPBE": -1.53}, {"member": "PtSi(011)", "rev-vdW-DF2": -0.94, "r²SCAN+rVV10": -1.16, "optB88-vdW": -1.18, "RPBE": -1.61}, {"member": "Rh(111)", "rev-vdW-DF2": -0.28, "r²SCAN+rVV10": -0.38, "optB88-vdW": -0.38, "RPBE": -0.43}, {"member": "Rh(211)", "rev-vdW-DF2": -1.4, "r²SCAN+rVV10": -1.7, "optB88-vdW": -1.28, "RPBE": -1.24}, {"member": "RhAl(110)", "rev-vdW-DF2": -1.38, "r²SCAN+rVV10": -1.64, "optB88-vdW": -1.47, "RPBE": -1.63}, {"member": "Ru(0001)", "rev-vdW-DF2": -0.49, "r²SCAN+rVV10": -0.69, "optB88-vdW": -0.52, "RPBE": -0.53}, {"member": "Ru(10-15)", "rev-vdW-DF2": -1.55, "r²SCAN+rVV10": -1.86, "optB88-vdW": -1.5, "RPBE": -1.48}, {"member": "RuAl(100)", "rev-vdW-DF2": -1.58, "r²SCAN+rVV10": -1.59, "optB88-vdW": -1.85, "RPBE": -2.04}, {"member": "TaSi₂(10-12)", "note": "ring-C6* moves an atom of the slab by 1.18 Å, so it doesn't simply lie on the face as that was cut.", "rev-vdW-DF2": -1.02, "r²SCAN+rVV10": -1.05, "optB88-vdW": -1.07, "RPBE": -0.96}, {"member": "tetragonal MoSi₂(112)", "rev-vdW-DF2": -2.14, "r²SCAN+rVV10": -2.27, "optB88-vdW": -2.11, "RPBE": -1.98}, {"member": "tetragonal WSi₂(112)", "note": "ring-C6* moves distant atoms of the slab by up to 0.41 Å, so its energy may include a change of the face itself. ", "rev-vdW-DF2": -1.83, "r²SCAN+rVV10": -1.98, "optB88-vdW": -1.79, "RPBE": -1.66}, {"member": "γ-TiAl(110)", "note": "ring-C6* moves an atom of the slab by 1.53 Å, so it doesn't simply lie on the face as that was cut.", "rev-vdW-DF2": -1.87, "r²SCAN+rVV10": -2.1, "optB88-vdW": -1.85, "RPBE": -1.79}, {"member": "δ-Ni₂Si(100)", "rev-vdW-DF2": -1.51, "r²SCAN+rVV10": -1.62, "optB88-vdW": -1.67, "RPBE": -1.88}, {"member": "θ-CuAl₂(001)", "note": "ring-C6* moves an atom of the slab by 0.91 Å, so it doesn't simply lie on the face as that was cut.", "rev-vdW-DF2": -0.87, "r²SCAN+rVV10": -1.03, "optB88-vdW": -0.93, "RPBE": -1.22}], "agreement": {"margin": 0.05, "all methods but RPBE": {"on_each_member's_sign": {"agree": 31, "disagree": 1, "too_close_to_tell": 1}, "on_each_pair's_order": {"agree": 436, "disagree": 36, "too_close_to_tell": 56}}, "all methods": {"on_each_member's_sign": {"agree": 30, "disagree": 2, "too_close_to_tell": 1}, "on_each_pair's_order": {"agree": 397, "disagree": 81, "too_close_to_tell": 50}}, "r²SCAN+rVV10 against rev-vdW-DF2": {"on_each_member's_sign": {"agree": 32, "disagree": 0, "too_close_to_tell": 1}, "on_each_pair's_order": {"agree": 459, "disagree": 21, "too_close_to_tell": 48}, "mean_difference": -0.123, "mean_absolute_difference_as_percent_of_the_mean_size": 14.1, "mean_absolute_difference_in_changes_between_members_as_percent_of_their_mean_size": 19.4}, "optB88-vdW against rev-vdW-DF2": {"on_each_member's_sign": {"agree": 31, "disagree": 1, "too_close_to_tell": 1}, "on_each_pair's_order": {"agree": 476, "disagree": 6, "too_close_to_tell": 46}, "mean_difference": -0.0558, "mean_absolute_difference_as_percent_of_the_mean_size": 10.6, "mean_absolute_difference_in_changes_between_members_as_percent_of_their_mean_size": 18.9}, "RPBE against rev-vdW-DF2": {"on_each_member's_sign": {"agree": 30, "disagree": 2, "too_close_to_tell": 1}, "on_each_pair's_order": {"agree": 427, "disagree": 56, "too_close_to_tell": 45}, "mean_difference": -0.148, "mean_absolute_difference_as_percent_of_the_mean_size": 24.3, "mean_absolute_difference_in_changes_between_members_as_percent_of_their_mean_size": 39.7}}}, {"quantity": "the barrier, as the rise from the reactants to the highest of them, the top and the products, in eV", "methods_and_checks": ["Plane-wave PAW DFT. rev-vdW-DF2 made the structures and vibrations, from starts that learned potentials proposed, and r²SCAN+rVV10, optB88-vdW and RPBE are single points on those structures. optB88-vdW is close kin to rev-vdW-DF2, so their agreement shows little, and RPBE has no dispersion, so it binds large fragments too weakly. A star marks what is adsorbed. Each fragment is alone in its cell on a clean face, where a film that grows is crowded and rough. Energies are electronic, with no zero-point energy unless they say so. Against 15 barriers of small molecules on Ru, Rh, Ir and NiAl, derived from measurements (three are those of functionals that match molecular beams, one of them RPBE), the mean absolute error was 0.41 eV (46% of the mean size) in rev-vdW-DF2, 0.50 (55%) in r²SCAN+rVV10, 0.35 (39%) in optB88-vdW and 0.16 (18%) in RPBE. On average rev-vdW-DF2 put the 7 from the gas 0.56 eV (77%) too low, the 5 splittings on the surface 0.29 eV (31%) too low and the 3 recombinations 0.28 eV (22%) too high. In rev-vdW-DF2, 29 differences between them of over 0.2 eV (0.87 on average) were 58% off, and 86% had the right sign. So rev-vdW-DF2 missed our pass mark (0.2 eV and 25%, with differences under 50% off and 85% right in sign). RPBE met it. Trends between faces are barely tested. No measured case had a halogen, a precursor or a large ligand, or was on Mo or a silicide. No measured case had B, Si, P, a bare cluster or a C–C scission, and the error in an energy of formation grows with each atom."], "members": [{"member": "Al₃Sc(111)", "rev-vdW-DF2": 1.44, "r²SCAN+rVV10": 1.44, "optB88-vdW": 1.42, "RPBE": 1.36}, {"member": "Al₃Ta(110)", "note": "The top moves an atom of the slab by 0.86 Å, so it doesn't simply lie on the face as that was cut.", "rev-vdW-DF2": 0.79, "r²SCAN+rVV10": 0.58, "optB88-vdW": 0.93, "RPBE": 0.56}, {"member": "Al₃Ti(110)", "note": "ring-C6* moves an atom of the slab by 0.84 Å, so it doesn't simply lie on the face as that was cut. The top moves an atom of the slab by 0.95 Å, so it doesn't simply lie on the face as that was cut.", "rev-vdW-DF2": 0.97, "r²SCAN+rVV10": 0.81, "optB88-vdW": 1.07, "RPBE": 0.68}, {"member": "C54-TiSi₂(111)", "note": "ring-C6* moves an atom of the slab by 1.5 Å, so it doesn't simply lie on the face as that was cut. chain-C6* moves an atom of the slab by 0.92 Å, so it doesn't simply lie on the face as that was cut. The top moves an atom of the slab by 1.53 Å, so it doesn't simply lie on the face as that was cut.", "rev-vdW-DF2": 1.08, "r²SCAN+rVV10": 1.14, "optB88-vdW": 1.11, "RPBE": 1.09}, {"member": "CoAl(110)", "rev-vdW-DF2": 0.76, "r²SCAN+rVV10": 0.95, "optB88-vdW": 0.61, "RPBE": 0.71}, {"member": "CoSi(100)", "note": "ring-C6* moves an atom of the slab by 0.78 Å, so it doesn't simply lie on the face as that was cut. The top moves an atom of the slab by 0.78 Å, so it doesn't simply lie on the face as that was cut. ", "rev-vdW-DF2": 0.57, "r²SCAN+rVV10": 0.58, "optB88-vdW": 0.59, "RPBE": 0.55}, {"member": "CoSi₂(111)", "note": "chain-C6* moves an atom of the slab by 0.99 Å, so it doesn't simply lie on the face as that was cut.", "rev-vdW-DF2": 0.57, "r²SCAN+rVV10": 0.51, "optB88-vdW": 0.55, "RPBE": 0.55}, {"member": "CsCl-type RuSi(110)", "note": "ring-C6* moves an atom of the slab by 1.37 Å, so it doesn't simply lie on the face as that was cut.", "rev-vdW-DF2": 1.55, "r²SCAN+rVV10": 1.51, "optB88-vdW": 1.9, "RPBE": 1.5}, {"member": "Ir(111)", "rev-vdW-DF2": 1.45, "r²SCAN+rVV10": 1.47, "optB88-vdW": 1.42, "RPBE": 1.44}, {"member": "Ir(211)", "rev-vdW-DF2": 0.84, "r²SCAN+rVV10": 0.85, "optB88-vdW": 0.9, "RPBE": 0.76}, {"member": "IrAl(110)", "rev-vdW-DF2": 0.62, "r²SCAN+rVV10": 0.55, "optB88-vdW": 0.58, "RPBE": 0.62}, {"member": "IrSi(011)", "rev-vdW-DF2": 0.91, "r²SCAN+rVV10": 0.92, "optB88-vdW": 0.82, "RPBE": 0.83}, {"member": "MnP-type RhSi(011)", "rev-vdW-DF2": 0.67, "r²SCAN+rVV10": 0.61, "optB88-vdW": 0.64, "RPBE": 0.63}, {"member": "Mo(110)", "note": "On a rigid slab the saddle has no imaginary mode, so its lowest one is left out of the rates. ", "rev-vdW-DF2": 0.75, "r²SCAN+rVV10": 0.79, "optB88-vdW": 0.7, "RPBE": 0.75}, {"member": "Mo(321)", "rev-vdW-DF2": 0.45, "r²SCAN+rVV10": 0.48, "optB88-vdW": 0.42, "RPBE": 0.44}, {"member": "Mo₃Si(110)", "rev-vdW-DF2": 0.71, "r²SCAN+rVV10": 0.7, "optB88-vdW": 0.69, "RPBE": 0.67}, {"member": "NbSi₂(10-12)", "note": "ring-C6* moves an atom of the slab by 1.19 Å, so it doesn't simply lie on the face as that was cut. The top moves an atom of the slab by 1.17 Å, so it doesn't simply lie on the face as that was cut.", "rev-vdW-DF2": 0.48, "r²SCAN+rVV10": 0.47, "optB88-vdW": 0.5, "RPBE": 0.47}, {"member": "NiAl(110)", "rev-vdW-DF2": 0.7, "r²SCAN+rVV10": 0.6, "optB88-vdW": 0.75, "RPBE": 0.56}, {"member": "NiSi(111)", "note": "ring-C6* moves an atom of the slab by 1.54 Å, so it doesn't simply lie on the face as that was cut. chain-C6* moves an atom of the slab by 1.08 Å, so it doesn't simply lie on the face as that was cut. The top moves an atom of the slab by 1.54 Å, so it doesn't simply lie on the face as that was cut.", "rev-vdW-DF2": 2.18, "r²SCAN+rVV10": 2.14, "optB88-vdW": 2.13, "RPBE": 2.23}, {"member": "NiSi₂(111)", "note": "ring-C6* moves an atom of the slab by 1.34 Å, so it doesn't simply lie on the face as that was cut. chain-C6* moves an atom of the slab by 1.27 Å, so it doesn't simply lie on the face as that was cut.", "rev-vdW-DF2": 0.62, "r²SCAN+rVV10": 0.54, "optB88-vdW": 0.65, "RPBE": 0.63}, {"member": "PtSi(011)", "note": "The top moves an atom of the slab by 1.03 Å, so it doesn't simply lie on the face as that was cut.", "rev-vdW-DF2": 0.42, "r²SCAN+rVV10": 0.34, "optB88-vdW": 0.32, "RPBE": 0.46}, {"member": "Rh(111)", "rev-vdW-DF2": 1.17, "r²SCAN+rVV10": 1.17, "optB88-vdW": 1.15, "RPBE": 1.17}, {"member": "Rh(211)", "rev-vdW-DF2": 0.7, "r²SCAN+rVV10": 0.68, "optB88-vdW": 0.66, "RPBE": 0.67}, {"member": "RhAl(110)", "rev-vdW-DF2": 0.49, "r²SCAN+rVV10": 0.4, "optB88-vdW": 0.49, "RPBE": 0.43}, {"member": "Ru(0001)", "rev-vdW-DF2": 0.8, "r²SCAN+rVV10": 0.76, "optB88-vdW": 0.79, "RPBE": 0.8}, {"member": "Ru(10-15)", "rev-vdW-DF2": 0.4, "r²SCAN+rVV10": 0.38, "optB88-vdW": 0.41, "RPBE": 0.4}, {"member": "RuAl(100)", "rev-vdW-DF2": 0.39, "r²SCAN+rVV10": 0.6, "optB88-vdW": 0.23, "RPBE": 0.22}, {"member": "TaSi₂(10-12)", "note": "ring-C6* moves an atom of the slab by 1.18 Å, so it doesn't simply lie on the face as that was cut. The top moves an atom of the slab by 1.16 Å, so it doesn't simply lie on the face as that was cut.", "rev-vdW-DF2": 0.63, "r²SCAN+rVV10": 0.62, "optB88-vdW": 0.65, "RPBE": 0.63}, {"member": "tetragonal MoSi₂(112)", "note": "The top moves an atom of the slab by 1.36 Å, so it doesn't simply lie on the face as that was cut.", "rev-vdW-DF2": 0.97, "r²SCAN+rVV10": 1.0, "optB88-vdW": 0.83, "RPBE": 0.92}, {"member": "tetragonal WSi₂(112)", "note": "ring-C6* moves distant atoms of the slab by up to 0.41 Å, so its energy may include a change of the face itself. ", "rev-vdW-DF2": 1.15, "r²SCAN+rVV10": 1.17, "optB88-vdW": 1.15, "RPBE": 1.15}, {"member": "γ-TiAl(110)", "note": "ring-C6* moves an atom of the slab by 1.53 Å, so it doesn't simply lie on the face as that was cut. The top moves an atom of the slab by 1.43 Å, so it doesn't simply lie on the face as that was cut.", "rev-vdW-DF2": 0.55, "r²SCAN+rVV10": 0.55, "optB88-vdW": 0.49, "RPBE": 0.48}, {"member": "δ-Ni₂Si(100)", "rev-vdW-DF2": 0.31, "r²SCAN+rVV10": 0.26, "optB88-vdW": 0.26, "RPBE": 0.27}, {"member": "θ-CuAl₂(001)", "note": "ring-C6* moves an atom of the slab by 0.91 Å, so it doesn't simply lie on the face as that was cut.", "rev-vdW-DF2": 1.25, "r²SCAN+rVV10": 1.27, "optB88-vdW": 1.21, "RPBE": 1.23}], "agreement": {"margin": 0.05, "all methods but RPBE": {"on_each_member's_sign": {"agree": 33, "disagree": 0}, "on_each_pair's_order": {"agree": 418, "disagree": 27, "too_close_to_tell": 83}}, "all methods": {"on_each_member's_sign": {"agree": 33, "disagree": 0}, "on_each_pair's_order": {"agree": 403, "disagree": 39, "too_close_to_tell": 86}}, "r²SCAN+rVV10 against rev-vdW-DF2": {"on_each_member's_sign": {"agree": 33, "disagree": 0}, "on_each_pair's_order": {"agree": 443, "disagree": 10, "too_close_to_tell": 75}, "mean_difference": -0.0152, "mean_absolute_difference_as_percent_of_the_mean_size": 6.6, "mean_absolute_difference_in_changes_between_members_as_percent_of_their_mean_size": 19.2}, "optB88-vdW against rev-vdW-DF2": {"on_each_member's_sign": {"agree": 33, "disagree": 0}, "on_each_pair's_order": {"agree": 457, "disagree": 5, "too_close_to_tell": 66}, "mean_difference": -0.0097, "mean_absolute_difference_as_percent_of_the_mean_size": 7.2, "mean_absolute_difference_in_changes_between_members_as_percent_of_their_mean_size": 20.8}, "RPBE against rev-vdW-DF2": {"on_each_member's_sign": {"agree": 33, "disagree": 0}, "on_each_pair's_order": {"agree": 444, "disagree": 13, "too_close_to_tell": 71}, "mean_difference": -0.0448, "mean_absolute_difference_as_percent_of_the_mean_size": 6.2, "mean_absolute_difference_in_changes_between_members_as_percent_of_their_mean_size": 16.5}}}]}